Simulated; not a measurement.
{"material": "amorphous SiO₂/largely crystalline HfO₂ with an oxide layer of 75% Pa and 25% B", "family": "dipole layers between amorphous silica and largely crystalline hafnia", "design": {"dopant": "B", "codopant": "Pa", "share": 75}, "added_cations_1e14_per_cm2": {"B": 1.81, "Pa": 5.44}, "method": "Learned potentials made this structure. NEP89 quenched the two films, and PET-MAD relaxed them, and then, with every mass set to 25 u, melted the middle of the stack at 5000 K, held it at 3200 K for 4.5 ps, cooled it to 1400 K in 9 ps and then to 100 K, and relaxed it. r²SCAN at 500 eV (PAW, Γ point, dipole correction) then relaxed it for up to 12 steps, towards 0.12 eV/Å. Atoms tagged 0 stayed where the potentials put them, and those tagged 2 moved as one body. The undoped stacks' and crystalline oxides' values were calculated beforehand in the DFT code, with the same PAW files. A threshold shift is the vacuum step of a blank, which is the same stack with a layer of HfO₂, less this stack's.", "check_against_measurements": "This method missed its check: for six elements, differences between mean shifts were 0.32 V off, where 0.25 was allowed and predicting no change gives 0.44. That supports a large change's direction, and not its size. The other quantities are unchecked. No measured shift was compared for B. No measured shift was compared for Pa.", "limits": "There is no silicon channel, gate metal or fixed charge, and the layer was put at the interface by hand. The potentials have no explicit long-range electrostatics. PET-MAD's energies favour large dipoles more than r²SCAN's do, so it probably exaggerates differences between layers. The slab's free faces can set its gap. The melt's height is fixed by an assumed volume for each oxide, which the added thickness mostly repeats.", "note": "This is one small glass. Its step scatters from glass to glass by 0.6 to 1.2 V, depending on the layer, so only the mean of many is a prediction. A state's shares are as the DFT code divides it among the atoms, and another division would give other shares.", "zero_of_the_shifts": "The blank only adds HfO₂ to HfO₂, which should shift nothing, yet its vacuum step lies 0.26 ± 0.05 V from that of the stack with no layer, for an unknown cause. So the zero of these shifts is unsure by about that much, and those from the blank were mostly more negative than the measured ones. This layer's mean shift is negative from the blank and positive from the stack with no layer, so the calculation doesn't show which way it moves a threshold.", "threshold_shift_of_all_cells_V": {"mean": -0.244, "standard_error": 0.064, "cells": 126, "mean_from_the_stack_with_no_layer": 0.022}, "r2SCAN": {"vacuum_step_hafnia_less_silica_eV": -0.942, "slab_gap_eV": 2.791, "highest_filled_state_shares": {"O": 0.9, "Si": 0.02, "Hf": 0.01, "Pa": 0.06, "B": 0.0}, "lowest_empty_state_shares": {"O": 0.11, "Si": 0.0, "Hf": 0.01, "Pa": 0.88, "B": 0.0}, "threshold_shift_V": -0.397, "largest_force_left_eV_per_angstrom": 0.073, "dopants": {"B": {"effective_coordination_number": 2.96, "oxygen_bond_angstrom": 1.372, "share_of_its_oxygens_on_Si": 0.2, "share_of_its_oxygens_on_Hf": 0.8}, "Pa": {"effective_coordination_number": 5.21, "oxygen_bond_angstrom": 2.167, "share_of_its_oxygens_on_Si": 0.29, "share_of_its_oxygens_on_Hf": 0.81}}, "Si_O_Si_bridges": 39, "oxygens_on_one_Si": 17, "O_O_bonds": 0}, "structure_from_the_learned_potentials": {"cell_angstrom": [10.5, 10.5, 30.0], "elements": "O Si O O O O Si O O O Si O O O Si O O Si O Si O Si O O O Si O Si Si O Si Si O O O O Si O O O O O Si O O O O O Si Si Si Si O O O O O O O O Si O O Si Si Si O O Si O Si O Hf O O O Hf Hf Hf O O O Hf Hf O O O Hf Hf O O Hf O O O O Hf O O Hf Hf Hf O O O O O O Hf O Hf O O O O O Hf O Hf Hf O Hf O Hf O O O O O O Hf O Hf O O O O O Hf Hf O O O O Pa O O Pa Pa O O B O O Pa O O Pa O O O O O O O O O B Pa O", "tags": "10101111011001011011101010001011110111000010000100101010010000010110110022222221112212211212111112211222112221112121212121212121221122121211121111111111111111111111111111", "positions_angstrom": [[4.038, 1.537, 14.957], [9.276, 6.598, 8.997], [1.219, 10.053, 10.124], [2.996, 5.014, 5.28], [9.131, 0.199, 10.49], [4.8, 7.848, 11.323], [3.727, 3.115, 14.762], [0.089, 7.472, 12.137], [1.563, 6.036, 7.011], [8.822, 6.33, 10.508], [0.113, 0.271, 11.091], [9.256, 2.443, 7.565], [2.486, 1.594, 9.005], [4.862, 7.269, 15.914], [8.118, 1.306, 7.454], [8.496, 6.42, 13.209], [3.62, 5.484, 11.924], [5.619, 5.34, 8.551], [3.448, 0.439, 11.486], [2.743, 0.087, 10.146], [0.331, 2.912, 17.131], [3.418, 9.474, 7.534], [6.522, 10.243, 10.761], [8.483, 7.932, 8.479], [7.124, 8.78, 13.214], [4.455, 5.193, 5.983], [5.246, 6.572, 5.621], [1.819, 4.564, 6.348], [8.115, 7.862, 14.025], [4.248, 5.209, 7.641], [6.476, 2.55, 12.456], [1.487, 2.737, 9.943], [2.966, 3.322, 13.35], [7.923, 7.165, 18.158], [0.328, 7.123, 8.944], [7.361, 3.611, 13.39], [0.307, 8.63, 13.291], [2.639, 3.503, 10.708], [0.644, 3.569, 8.852], [4.739, 2.2, 7.697], [10.146, 8.079, 6.57], [4.772, 8.794, 6.959], [9.565, 6.228, 11.949], [6.522, 4.073, 8.032], [7.016, 1.912, 6.42], [3.622, 9.763, 9.137], [6.17, 6.789, 8.079], [7.543, 2.181, 11.277], [5.922, 2.996, 6.941], [5.887, 7.631, 6.706], [7.625, 0.828, 10.385], [8.675, 8.676, 7.053], [2.624, 6.286, 16.186], [8.685, 10.321, 7.102], [0.605, 1.852, 10.956], [0.257, 4.085, 6.245], [2.465, 3.141, 6.869], [4.208, 9.134, 14.012], [2.119, 8.528, 7.388], [7.323, 1.287, 8.868], [10.026, 3.853, 7.698], [3.101, 0.407, 6.801], [5.366, 3.873, 5.681], [3.613, 3.875, 11.966], [0.922, 7.451, 7.45], [9.974, 1.782, 16.239], [5.122, 3.271, 11.867], [9.201, 5.213, 8.098], [4.998, 6.284, 11.54], [5.475, 5.48, 10.144], [3.167, 1.871, 7.549], [7.318, 8.254, 6.216], [9.488, 2.471, 23.19], [8.134, 9.474, 24.651], [2.883, 5.97, 24.66], [8.133, 5.97, 24.652], [9.501, 5.969, 23.183], [6.832, 4.218, 24.289], [9.501, 9.472, 23.182], [8.472, 4.658, 15.433], [7.465, 7.145, 15.351], [9.291, 9.394, 21.132], [1.586, 7.72, 24.29], [6.838, 7.721, 24.282], [10.08, 1.217, 19.178], [8.075, 0.734, 22.7], [5.684, 2.472, 24.718], [9.543, 3.905, 13.883], [7.081, 0.697, 17.617], [2.825, 4.213, 22.709], [8.451, 1.799, 16.798], [1.579, 0.722, 24.297], [5.145, 6.798, 18.5], [1.931, 8.783, 17.065], [9.238, 2.65, 21.047], [8.062, 9.973, 18.935], [6.636, 5.241, 14.498], [0.431, 2.471, 24.72], [5.354, 4.218, 22.905], [6.328, 7.973, 17.04], [3.267, 4.165, 20.378], [4.249, 5.971, 23.188], [0.105, 4.218, 22.907], [5.693, 5.976, 24.71], [6.051, 1.188, 13.178], [7.104, 5.745, 20.5], [2.838, 7.723, 22.706], [5.353, 0.725, 22.906], [4.237, 2.472, 23.197], [10.32, 8.092, 19.088], [3.001, 0.688, 20.615], [4.112, 5.946, 21.06], [5.694, 9.469, 24.712], [1.85, 2.466, 20.04], [5.364, 7.722, 22.894], [6.452, 5.243, 16.764], [6.832, 0.723, 24.289], [0.127, 0.33, 16.515], [4.248, 9.472, 23.19], [8.493, 5.439, 17.312], [2.875, 2.474, 24.678], [4.722, 7.797, 20.205], [8.076, 4.212, 22.701], [8.583, 0.677, 20.47], [0.442, 5.974, 24.714], [5.046, 9.282, 18.359], [2.882, 9.474, 24.662], [2.674, 7.71, 19.55], [0.105, 0.725, 22.906], [2.824, 0.734, 22.711], [1.324, 4.802, 16.431], [6.525, 8.418, 20.524], [1.58, 4.218, 24.296], [8.125, 2.472, 24.669], [10.032, 2.174, 14.67], [0.116, 7.721, 22.897], [8.454, 4.066, 18.789], [8.088, 7.723, 22.696], [3.06, 8.233, 15.467], [8.301, 7.811, 20.16], [4.108, 9.58, 21.078], [0.441, 9.468, 24.713], [9.636, 6.371, 21.011], [6.989, 1.799, 19.729], [4.409, 5.19, 17.289], [9.534, 8.565, 14.311], [5.001, 4.13, 14.912], [6.917, 3.849, 20.43], [0.075, 3.403, 19.385], [3.183, 0.298, 18.593], [10.078, 4.716, 12.116], [4.077, 10.072, 17.854], [0.253, 10.096, 12.54], [2.693, 4.648, 18.404], [1.085, 7.199, 20.56], [0.486, 4.912, 14.73], [1.404, 9.997, 20.388], [0.833, 9.942, 18.306], [2.886, 3.539, 16.069], [5.931, 6.011, 12.841], [10.45, 5.436, 17.797], [6.924, 9.71, 16.392], [3.983, 10.192, 16.436], [5.086, 4.071, 19.212], [1.627, 8.354, 14.123], [4.177, 2.441, 21.094], [1.313, 5.005, 20.451], [4.491, 0.966, 16.094], [5.286, 9.721, 12.433], [5.326, 1.543, 16.995]]}, "structure_after_r2SCAN": {"cell_angstrom": [10.5, 10.5, 30.0], "elements": "O Si O O O O Si O O O Si O O O Si O O Si O Si O Si O O O Si O Si Si O Si Si O O O O Si O O O O O Si O O O O O Si Si Si Si O O O O O O O O Si O O Si Si Si O O Si O Si O Hf O O O Hf Hf Hf O O O Hf Hf O O O Hf Hf O O Hf O O O O Hf O O Hf Hf Hf O O O O O O Hf O Hf O O O O O Hf O Hf Hf O Hf O Hf O O O O O O Hf O Hf O O O O O Hf Hf O O O O Pa O O Pa Pa O O B O O Pa O O Pa O O O O O O O O O B Pa O", "tags": "10101111011001011011101010001011110111000010000100101010010000010110110022222221112212211212111112211222112221112121212121212121221122121211121111111111111111111111111111", "positions_angstrom": [[3.743, 1.572, 14.867], [9.276, 6.598, 8.997], [1.174, 10.056, 10.09], [2.996, 5.014, 5.28], [9.084, 0.244, 10.511], [4.756, 7.884, 11.309], [3.457, 3.154, 14.693], [-0.062, 7.486, 12.084], [1.563, 6.036, 7.011], [8.726, 6.334, 10.475], [0.079, 0.277, 11.074], [9.256, 2.443, 7.565], [2.486, 1.594, 9.005], [4.668, 7.178, 15.793], [8.118, 1.306, 7.454], [8.377, 6.411, 13.205], [3.538, 5.536, 11.866], [5.619, 5.34, 8.551], [3.396, 0.431, 11.465], [2.704, 0.085, 10.117], [-0.007, 2.995, 17.092], [3.418, 9.474, 7.534], [6.471, 10.265, 10.804], [8.483, 7.932, 8.479], [6.982, 8.757, 13.266], [4.455, 5.193, 5.983], [5.246, 6.572, 5.621], [1.819, 4.564, 6.348], [7.997, 7.833, 14.047], [4.248, 5.209, 7.641], [6.352, 2.56, 12.456], [1.471, 2.732, 9.931], [2.774, 3.394, 13.255], [7.582, 7.235, 18.144], [0.328, 7.123, 8.944], [7.173, 3.642, 13.402], [0.177, 8.618, 13.243], [2.619, 3.548, 10.626], [0.644, 3.569, 8.852], [4.739, 2.2, 7.697], [10.146, 8.079, 6.57], [4.772, 8.794, 6.959], [9.432, 6.227, 11.927], [6.522, 4.073, 8.032], [7.016, 1.912, 6.42], [3.622, 9.763, 9.137], [6.17, 6.789, 8.079], [7.437, 2.21, 11.284], [5.922, 2.996, 6.941], [5.887, 7.631, 6.706], [7.566, 0.848, 10.402], [8.675, 8.676, 7.053], [2.395, 6.32, 16.223], [8.685, 10.321, 7.102], [0.603, 1.847, 10.95], [0.257, 4.085, 6.245], [2.465, 3.141, 6.869], [4.076, 9.129, 14.006], [2.119, 8.528, 7.388], [7.323, 1.287, 8.868], [10.026, 3.853, 7.698], [3.101, 0.407, 6.801], [5.366, 3.873, 5.681], [3.52, 3.929, 11.919], [0.922, 7.451, 7.45], [9.69, 1.852, 16.174], [5.007, 3.285, 11.856], [9.201, 5.213, 8.098], [4.936, 6.313, 11.513], [5.447, 5.493, 10.142], [3.167, 1.871, 7.549], [7.318, 8.254, 6.216], [9.026, 2.555, 23.122], [7.671, 9.558, 24.583], [2.421, 6.054, 24.592], [7.671, 6.054, 24.584], [9.039, 6.053, 23.115], [6.37, 4.302, 24.222], [9.039, 9.556, 23.114], [8.237, 4.677, 15.43], [7.349, 7.154, 15.402], [8.837, 9.457, 21.071], [1.124, 7.804, 24.222], [6.376, 7.805, 24.214], [9.746, 1.324, 19.113], [7.613, 0.818, 22.632], [5.221, 2.556, 24.65], [9.33, 3.986, 13.858], [6.764, 0.808, 17.529], [2.363, 4.297, 22.641], [8.132, 1.849, 16.633], [1.116, 0.806, 24.23], [4.738, 6.806, 18.405], [1.604, 8.823, 16.925], [8.79, 2.75, 20.966], [7.742, 10.072, 18.816], [6.406, 5.242, 14.534], [-0.031, 2.555, 24.652], [4.892, 4.302, 22.838], [6.012, 7.994, 17.012], [2.876, 4.23, 20.296], [3.787, 6.055, 23.12], [-0.357, 4.302, 22.839], [5.231, 6.06, 24.642], [5.926, 1.203, 13.183], [6.734, 5.823, 20.447], [2.375, 7.807, 22.638], [4.891, 0.809, 22.838], [3.775, 2.556, 23.129], [9.974, 8.117, 19.101], [2.573, 0.77, 20.548], [3.617, 6.067, 20.978], [5.232, 9.553, 24.644], [1.47, 2.559, 20.0], [4.902, 7.806, 22.826], [6.187, 5.253, 16.75], [6.37, 0.807, 24.221], [-0.166, 0.409, 16.504], [3.786, 9.556, 23.122], [8.197, 5.526, 17.267], [2.412, 2.558, 24.61], [4.276, 7.884, 20.08], [7.614, 4.296, 22.633], [8.24, 0.75, 20.359], [-0.02, 6.058, 24.646], [4.545, 9.233, 18.265], [2.42, 9.558, 24.594], [2.194, 7.869, 19.454], [-0.357, 0.809, 22.839], [2.362, 0.818, 22.643], [1.026, 4.869, 16.421], [6.093, 8.488, 20.359], [1.118, 4.302, 24.228], [7.663, 2.556, 24.601], [9.842, 2.254, 14.615], [-0.346, 7.805, 22.829], [8.096, 4.151, 18.749], [7.626, 7.807, 22.628], [2.881, 8.255, 15.411], [7.879, 7.828, 20.147], [3.686, 9.662, 21.003], [-0.021, 9.552, 24.645], [9.256, 6.419, 20.976], [6.646, 1.866, 19.578], [4.115, 5.184, 17.207], [9.422, 8.56, 14.286], [4.747, 4.14, 14.902], [6.559, 3.91, 20.38], [-0.295, 3.456, 19.326], [2.74, 0.316, 18.51], [9.938, 4.713, 12.084], [3.636, 10.088, 17.77], [0.192, 10.093, 12.522], [2.358, 4.604, 18.315], [0.711, 7.247, 20.581], [0.223, 5.056, 14.714], [0.958, 10.118, 20.313], [0.486, 9.872, 18.222], [2.567, 3.595, 15.959], [5.817, 6.021, 12.842], [10.135, 5.481, 17.771], [6.513, 9.756, 16.386], [3.609, 10.25, 16.359], [4.739, 4.189, 19.211], [1.509, 8.291, 14.038], [3.773, 2.508, 21.03], [0.929, 5.089, 20.347], [4.155, 1.006, 16.025], [5.203, 9.73, 12.449], [4.962, 1.591, 16.943]]}, "run_times": ["melt and quench of 2 cells with the learned potential PET-MAD, 64 runs (170 atoms): 2,174 to 5,826 s each on 4 vCPUs (AMD EPYC, Intel Xeon).", "r²SCAN relaxation, 128 runs (170 atoms): 224 to 2,794 s each on 16 vCPUs (AMD EPYC, Intel Xeon).", "HSE06 single point, 4 runs (170 atoms): 547 to 1,471 s each on 16 vCPUs (AMD EPYC, Intel Xeon)."]}